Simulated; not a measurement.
{"subject": "Diffusion of one Y adatom on Ir(100)", "series": ["Adatoms on Ir(100), in which the adatom changes", "Y adatoms on metals' fcc (100) faces, in which the substrate's metal changes"], "substrate": "The cell has Ir₈₀ and one adatom, in 10.84 × 10.84 Å at 90°, and is 23.2 Å high. It was cut from the fcc crystal (a = 3.834 Å in r²SCAN+rVV10), with close-packed rows along x, and its lowest 32 atoms are held. The clean slab was relaxed in each semilocal method, also from one random shake, which found nothing lower by over 0.02 eV. No other reconstruction was tried, whatever the real face does.", "method": {"r²SCAN+rVV10": "Plane-wave PAW in the DFT code, with a cutoff of 570 eV (the middle of a smooth one), 3 × 3 k-points centred on Γ, Gaussian smearing of 0.15 eV extrapolated to zero, and a dipole correction. Sites and saddles were run without spin, unless a test of each found a lower magnetic state. Each site and saddle is converged to 0.03 eV/Å on DFT's own forces, and each saddle's DFT curvature along its path is negative or nearly zero, unless a doubt says otherwise. Forces had an SCF tolerance of 1e-6 eV an atom, which is looser than the default. Each energy had the default, and the program's search for lower electronic states.", "PBEsol": "Converged in the same way at its own lattice constant (-0.1%), with a cutoff of 420 eV. Its points began at r²SCAN+rVV10's, and it had no search of its own for other sites or paths.", "RPBE": "Converged in the same way at its own lattice constant (+1.4%), with a cutoff of 420 eV. Its points began at r²SCAN+rVV10's, and it had no search of its own for other sites or paths.", "search": "The learned potential PET-MAD-S v1.6.0 and then PET-OMAD-S v1.0.0, corrected to this case's 18 r²SCAN+rVV10 points, proposed the structures. From 5 unlike places it found 1 site and traced 1 path between sites, and 2 exchanges with one surface atom, of which DFT followed the lowest if it came within about 0.6 eV of the hops. Every energy here is DFT's, but which sites a saddle joins, and the stability of each point in other directions, rest on that corrected potential. An exchange that DFT didn't follow can still end far below the adatom's lowest site.", "left_out": "The energies have no zero-point or thermal part, and no spin–orbit coupling. The cell is neutral, and the surface has no defects but those named."}, "known_errors": ["Against 87 measured barriers on flat faces, mostly of metals, r²SCAN+rVV10's median error is 26% (0.08 eV), more often too high than too low, which misses our mark of 20%. Between cases that share an adatom or a substrate and differ by over 0.1 eV, it has the right order in 169 of 186 pairs, with a mean error of 47% of the mean difference. The measurements have errors too, and those of different laboratories sometimes differ severalfold. On the 67 that all three have, the median errors are 25% in r²SCAN+rVV10, 26% in PBEsol and 19% in RPBE.", "Against 26 measured adsorption energies of metal atoms, nearly all on metals, r²SCAN+rVV10's median error is 26% (0.53 eV; always guessing the measured median gives 15%), and it binds too strongly in 21. That misses our mark of 10%.", "A harder search from other starts, begun on another potential, was made for 24 random cases of this sort. It changed none of 31 barriers by over 0.03 eV, and 2 more had a value in only one of the searches. Rearranged structures are only met by chance, and it met one over 0.1 eV below the usual search's lowest in 1 of those cases. In one its lowest site was 1.6 eV (20%) higher.", "In 15 random cases on flat metals, two more layers with a finer k-mesh and more vacuum changed barriers by a mean of 0.01 eV (2% of their mean size) and at most 0.03 eV, and adsorption energies by a mean of 0.04 eV (1% or less of their mean size) and at most 0.14 eV. In 1 case the larger cell gave no barrier. In one more the two cells' lowest sites were unlike structures, 2.8 eV apart.", "In 11 random cases on flat metals, a wider cell changed barriers by a mean of 0.01 eV (3% of their mean size) and at most 0.07 eV, and adsorption energies by a mean of 0.04 eV (1% of their mean size) and at most 0.11 eV. In one more the two cells' lowest sites were unlike structures, 1.1 eV apart."], "meanings": "An adsorption energy is from the clean slab and the free atom, and is negative where the atom binds. A barrier for hopping is the highest saddle on the lowest route that was found from the adatom's lowest site to a copy of it, less that site's energy. A structure counts as rearranged, and not as a site, if an atom of the slab has left its place, or if the adatom lies over 2 Å below where it would touch the slab from above (by covalent radii).", "energies_eV": {"barrier for hopping, in the easiest direction": {"r²SCAN+rVV10": 0.704, "PBEsol": 0.713, "RPBE": 0.66}, "adsorption energy": {"r²SCAN+rVV10": -7.852, "PBEsol": -7.851, "RPBE": -6.743}}, "agreement_between_methods": ["The barrier for hopping spans 0.053 eV among these 3 methods, or 8% of their mean size.", "The adsorption energy spans 1.109 eV among these 3 methods, or 15% of their mean size.", "They agree on the sign of each energy that more than one of them gives."], "rates_per_second": {"about": "At 25, 100, 250 and 400 °C, for crossing one copy of that saddle from the site that its barrier counts from, by transition-state theory with no tunnelling or recrossing. Every method takes r²SCAN+rVV10's prefactors, which treat the adatom alone, on a held slab, as a quantum harmonic oscillator. The prefactors haven't been checked against measurements, and an error of 0.1 eV in a barrier changes a rate 49-fold at 25 °C and 5.6-fold at 400 °C.", "hopping, in the easiest direction": {"prefactor": "2.3e12, 2.3e12, 2.3e12, 2.3e12 (from vibrations of 2.6, 2.6 and 6.2 THz at the site, and 2.8 and 6.6 THz across the saddle)", "r²SCAN+rVV10": "2.9e0, 7.2e2, 3.8e5, 1.2e7", "PBEsol": "2.0e0, 5.4e2, 3.1e5, 1.1e7", "RPBE": "1.6e1, 2.8e3, 1.0e6, 2.6e7", "fastest_over_slowest": "7.9, 5.2, 3.2, 2.5"}}, "routes_in_r²SCAN+rVV10": {"barrier for hopping, in the easiest direction": "Routes of this height span the whole plane. On the corrected potential one of them has 1 move, of 2.7 Å, and advances by (2.7, 0.0) Å."}, "sites_and_saddles_in_r²SCAN+rVV10": {"lowest site": {"place": "a fourfold hollow", "nearest_neighbours_A": "4 Ir at 2.79", "height_over_the_clean_slab's_outermost_atom_A": 2.04, "most_displaced_atom_of_the_slab": "Ir, by 0.03 Å", "adatom's_Bader_charge_e": 1.65, "adatom's_Hirshfeld_moment_muB": 0.0, "change_in_the_work_function_eV": -1.62, "atoms_around_the_adatom_A": "Y 0.00 0.00 0.00; Ir -1.35 1.36 -2.02; Ir -1.35 -1.36 -2.02; Ir 1.37 1.36 -2.02; Ir 1.37 -1.36 -2.02; Ir 0.01 0.00 -3.82"}, "saddle of the hop": {"energy_over_the_lowest_site_eV": 0.704, "place": "a bridge", "nearest_neighbours_A": "2 Ir at 2.58", "height_over_the_clean_slab's_outermost_atom_A": 2.16, "most_displaced_atom_of_the_slab": "Ir, by 0.04 Å", "adatom's_Bader_charge_e": 1.61, "adatom's_Hirshfeld_moment_muB": 0.0, "change_in_the_work_function_eV": -1.71, "adatom's_rough_share_of_the_motion_along_the_path": 0.98, "atoms_around_the_adatom_A": "Y 0.00 0.00 0.00; Ir 0.00 1.38 -2.18; Ir 0.00 -1.39 -2.18; Ir -2.70 1.35 -2.14; Ir 2.70 1.35 -2.14; Ir -2.70 -1.36 -2.14; Ir 2.70 -1.36 -2.14; Ir -1.37 0.00 -3.97; Ir 1.37 0.00 -3.97"}}, "clean_surface": {"work_function_eV": {"r²SCAN+rVV10": 5.73, "PBEsol": 5.68, "RPBE": 5.4}, "top_layer's_d_band_centre_from_the_Fermi_level_eV": {"r²SCAN+rVV10": {"Ir": -2.19}}}, "free_atom": {"moment_muB": {"r²SCAN+rVV10": 1.0, "PBEsol": 1.0, "RPBE": 1.0}}, "run_times": ["r²SCAN+rVV10 relaxation of a bulk metal in the DFT code (1 atoms): 12 s on 8 vCPUs (AMD EPYC).", "r²SCAN+rVV10 relaxation of a clean slab (80 atoms): 676 s on 16 vCPUs (AMD EPYC).", "search for sites and paths on the learned potential PET-MAD-S v1.6.0 (81 atoms): 110 s on 8 vCPUs (Intel Xeon).", "r²SCAN+rVV10 single points that steer the search in the DFT code, 3 runs (81 atoms): 22 to 31 s each on one H100.", "search for sites and paths on the learned potential PET-OMAD-S v1.0.0, corrected to the DFT points so far, 2 runs (81 atoms): 181 to 203 s each on 8 vCPUs (AMD EPYC).", "r²SCAN+rVV10 points that settle a minimum, and its search for lower states, in the DFT code (81 atoms): 92 s on one H100.", "r²SCAN+rVV10 points that settle a saddle, and its search for lower states, in the DFT code (81 atoms): 59 s on one H100.", "r²SCAN+rVV10 single point of a clean slab, with the search for lower states, in the DFT code (80 atoms): 773 s on 16 vCPUs (AMD EPYC).", "r²SCAN+rVV10 states of a free atom in the DFT code (1 atoms): 90 s on 8 vCPUs (AMD EPYC).", "r²SCAN+rVV10 single points for the adatom's vibrations in the DFT code, 2 runs (81 atoms): 36 to 42 s each on one H100.", "PBEsol relaxation of a bulk metal in the DFT code (1 atoms): 8 s on 8 vCPUs (AMD EPYC).", "PBEsol relaxation of a clean slab, 2 runs (80 atoms): 42 to 250 s each on 16 vCPUs (AMD EPYC).", "PBEsol single point of a clean slab, with the search for lower states, in the DFT code (80 atoms): 277 s on 16 vCPUs (AMD EPYC).", "PBEsol states of a free atom in the DFT code (1 atoms): 35 s on 8 vCPUs (Intel Xeon).", "PBEsol points that settle a minimum, and its search for lower states, in the DFT code (81 atoms): 40 s on one H100.", "PBEsol points that settle a saddle, and its search for lower states, in the DFT code (81 atoms): 30 s on one H100.", "RPBE relaxation of a bulk metal in the DFT code (1 atoms): 9 s on 8 vCPUs (AMD EPYC).", "RPBE relaxation of a clean slab, 2 runs (80 atoms): 30 to 284 s each on 16 vCPUs (AMD EPYC).", "RPBE single point of a clean slab, with the search for lower states, in the DFT code (80 atoms): 300 s on 16 vCPUs (AMD EPYC).", "RPBE states of a free atom in the DFT code (1 atoms): 20 s on 8 vCPUs (AMD EPYC).", "RPBE points that settle a minimum, and its search for lower states, in the DFT code (81 atoms): 30 s on one H100.", "RPBE points that settle a saddle, and its search for lower states, in the DFT code (81 atoms): 34 s on one H100."]}